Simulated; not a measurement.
{"formula": "TlAgF4", "space_group": "Cmmm", "property": "Bader charges", "method": {"name": "r²SCAN, with Bader's analysis of the density", "program": "our DFT code", "known_error": "In our tests on over 100 crystals, our DFT code's and VASP's mean charges of an element differed by 0.01 e in the median, and by about 0.3 e at most, in perchlorates, where our DFT code's match a calculation with all the electrons."}, "notes": ["A Bader charge is not an oxidation state: in a salt it's usually smaller, and in an alloy it also counts how the atoms share the space.", "Our own script averages the atoms' charges, and gives any maximum of the density on a bond between two like atoms of a non-metal or metalloid to those atoms.", "The values leave out spin–orbit coupling.", "The remaining notes are on the crystal's structure and ground state.", "r²SCAN puts Cu's and Ag's filled d levels too high, so such a compound's gap is typically 1 to 2 eV too narrow, and can close."], "structure": {"cell": {"a": 7.401, "b": 7.581, "c": 3.573}, "sites": [["Tl", "2a", 0, 0, 0], ["Ag", "2c", 0.5, 0, 0.5], ["F", "4g", 0.2834, 0, 0], ["F", "4j", 0, 0.1825, 0.5]], "relaxed_in": "r²SCAN", "starting_structure": "a calculated one, made by putting other elements into a structure from the Materials Project or the Crystallography Open Database and relaxing it with the learned potential PET-OMat"}, "values": {"mean_charges_e": {"Tl": 1.89, "Ag": 0.87, "F": -0.69}, "mean_basin_volumes_Å3": {"Tl": 16.3, "Ag": 19.4, "F": 16.1}}, "ground_state": {"method": "r²SCAN", "program": "our DFT code", "energy_above_hull_meV_per_atom": 44, "magnetic_order": "none"}, "notes_on_the_results": {"notes": ["The remaining notes are on the crystal's structure and ground state.", "Another structure of this formula, one from Alexandria in space group Pnc2, lies 12 meV per atom below the crystal."]}, "run_times": {"this_property": ["Our DFT code, r²SCAN single point with Bader charges (6 atoms, 350 k-points): 15 s on 4 vCPUs (Intel Xeon)."]}}